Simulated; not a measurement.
{"formula": "La2MgSnN", "space_group": "P4/mmm", "property": "Mössbauer parameters", "of": {"nucleus": "119Sn"}, "method": {"name": "r²SCAN", "program": "dft", "known_error": "In our tests its isomer shifts missed 27 measured ones by 0.12 mm/s on average, and its splittings were typically a quarter off, and too large for tin(II)."}, "notes": ["The parameters are for atoms at rest. Velocities are for the γ ray of 23.87 keV. The splitting has the sign of eQVzz, for the excited level's tabulated quadrupole moment Q of −132 mb (Stone, IAEA, INDC(NDS)-0833, 2021).", "The isomer shift is against CaSnO₃ or SnO₂, from the density at the nucleus by a straight line that is fitted to the measured shifts of 27 sites. How well it ranks similar crystals hasn't been tested.", "Spin–orbit coupling is left out, which can move the gradients at and beside Sn. In our tests it moved some heavy elements' by next to nothing, and Bi's in Bi₂Se₃ by over half."], "values": {"sites": {"Sn": {"isomer_shift_mm_per_s": 1.86, "quadrupole_splitting_mm_per_s": 0.96, "Vzz_1e21_V_per_m2": -11.6, "asymmetry": 0, "Vzz_axis": "along c"}}}, "structure": {"cell": {"a": 5.153, "c": 4.489}, "sites": [["La", "2e", 0, 0.5, 0.5], ["Mg", "1a", 0, 0, 0], ["Sn", "1c", 0.5, 0.5, 0], ["N", "1b", 0, 0, 0.5]], "relaxed_in": "r²SCAN", "starting_structure": "a calculated one from the Alexandria database"}, "ground_state": {"method": "r²SCAN", "program": "dft", "energy_above_hull_meV_per_atom": 54, "magnetic_order": "none"}, "notes_on_the_results": {"notes": ["By Löwdin's projections, Sn's valence shell holds 1.41 s and 3.32 p electrons, of which the p orbital along the axis of Vzz holds 1.09 electrons, and the two across it 1.12 each on average. These counts move charge from anions to cations, so they compare only between sites with like neighbours, and to about 0.03 electron. In our tests an imbalance of under 0.2 electron followed the gradient poorly. In a few test crystals an s electron was worth about +3.6 mm/s of shift, and a p electron −0.4."]}, "run_times": {"this_property": ["r²SCAN single point with electric field gradients, 2 runs (5 atoms): 17 s (1,568 k-points) and 27 s (3,146 k-points) on 4 vCPUs (AMD EPYC).", "r²SCAN single point (5 atoms, 700 k-points): 12 s on 4 vCPUs (AMD EPYC).", "Together these used 3.7 vCPU-minutes."]}}